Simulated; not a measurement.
{"material": "amorphous Mg₀.₇Si₀.₃O₀.₉₅N₀.₂₄ on InAlAs₂", "family": "amorphous insulators on silicon, germanium and other cubic channels", "design": {"channel": "InAlAs2", "host": "Mg", "guest": "Si", "share": 0.3, "nitrogen": 0.2}, "what": "one periodic stack of amorphous Mg₀.₇Si₀.₃O₀.₉₅N₀.₂₄ and InAlAs₂(001), with two interfaces", "formula": "Al24In24Mg58As40N22O87Si25", "method": "A stack is periodic, with two abrupt interfaces on InAlAs₂(001), and has no native oxide, interlayer, hydrogen or fixed charge. Both of the channel's faces end in Al and In. The insulator has just enough extra anions to take the electrons of the faces' cut bonds. The channel is an unstrained, ordered cell of eight atoms, and not a random alloy. The insulator was melted and quenched between the faces by the learned potential PET-MAD, with every mass set to 25 u, under restraints that keep the channel whole, its back bonds free of anions, the anions apart and the film unpolarised. Then r²SCAN relaxed it for up to about eight steps at one k-point, with the channel's inner planes held, and lined up the two sides by the potentials at their atoms. The insulator's edges are medians over 6 cells of the glass alone, which PET-MAD quenched and r²SCAN relaxed. They are from PBE0 with 1/ε∞ of exact exchange, in one snapshot of PET-MAD's zero-point and 300 K vibrations. The channel's edges are HSE06's at r²SCAN's lattice, with the valence edge raised as spin–orbit coupling raises r²SCAN's. The code is our DFT code, but for the channel's lattice and spin–orbit shift and the glass's ε∞, which are VASP's.", "check_against_measurements": {"summary": "This method failed its check, against internal photoemission from one group on 12 channels and photoemission from seven groups on silicon. Between channels, a change in the insulator's conduction edge over the channel's valence edge was 0.68 eV off (root mean square), where 0.5 was allowed and predicting no change gives 0.70. A change of insulator was 0.69 eV off for electrons, against 0.64, and 0.87 for holes, against 0.92. Without silica, both were about twice as far off as predicting no change. Against internal photoemission, the conduction edges of insulators other than silica lay 0.5 eV too low on silicon, on average, and 0.5 eV too high on germanium. Barriers for holes were 0.7 eV too high on average, and Al₂O₃'s and HfO₂'s on silicon 0.9 to 2.3 eV too high. Nine of the alloy channels weren't compared, SiGe among them. The channel's gap, which the barrier for electrons subtracts, is unchecked, as are the density, the permittivity and the bonds.", "properties": {}}, "caveats": ["The potential feels no long-range field, and it sets where the ions near the interface end up, and so the interface's dipole. Melting eight pairs again in r²SCAN moved their mean barriers by up to 0.7 eV, and the standard errors leave that out.", "A stack has a gap if r²SCAN gives it over 0.3 eV at its one k-point. The others are averaged in, and the mean is unsound if they are the majority.", "By our own rule, a cell is partly crystallised if its cations' strongest Bragg peak is over half a perfect crystal's. Glassy ones have 0.15 to 0.4 of it, and some lie between.", "The hybrid's gaps of these glasses can miss those of real films by about 2 eV either way. Silica's is 9.9 eV against a measured 8.9 (Afanas'ev and Stesmans, 2000)."], "this_stack": {"electron_barrier_ev": 0.772, "hole_barrier_ev": 3.251, "r2scan_gap_at_one_k_point_ev": 1.716}, "mean_of_all_stacks": {"electron_barrier_ev": 1.688, "hole_barrier_ev": 2.33, "percent_with_a_gap": 90.0}, "partly_crystallised": false, "strongest_bragg_peak_of_the_cations": 0.214, "mean_atom_of_the_channel_faces": {"bonds_to_insulator_anions": 1.938, "bonds_to_insulator_cations": 0.25, "bonds_along_the_face": 0.0, "share_with_under_four_bonds": 0.125}, "largest_force_left_ev_angstrom": 0.098, "quench_ps": 14.4, "structure_from_learned_potential": {"lattice_angstrom": [[11.771, 0.0, 0.0], [0.0, 11.771, 0.0], [0.0, 0.0, 33.823]], "sites_fractional": [["Al", 0.9939, 0.993, 0.4345], ["In", 0.3081, 0.3216, 0.4283], ["Al", 0.0088, 0.513, 0.4426], ["In", 0.1969, 0.7293, 0.4433], ["Al", 0.5123, 0.0316, 0.4405], ["In", 0.7159, 0.2179, 0.4185], ["Al", 0.4472, 0.5852, 0.4553], ["In", 0.7991, 0.7933, 0.4268], ["As", 0.1143, 0.3835, 0.3941], ["As", 0.3965, 0.1432, 0.3925], ["As", 0.1089, 0.8704, 0.3903], ["As", 0.372, 0.6541, 0.3937], ["As", 0.6004, 0.3899, 0.396], ["As", 0.8955, 0.1287, 0.3895], ["As", 0.6142, 0.8847, 0.3949], ["As", 0.8989, 0.6268, 0.3913], ["Al", 0.0082, 0.2586, 0.3475], ["In", 0.2527, 0.0025, 0.3508], ["Al", 0.003, 0.7494, 0.3462], ["In", 0.2527, 0.5089, 0.3498], ["Al", 0.5084, 0.2594, 0.347], ["In", 0.7498, 0.9994, 0.3476], ["Al", 0.5034, 0.759, 0.3498], ["In", 0.7514, 0.5006, 0.3506], ["As", 0.1142, 0.125, 0.3045], ["As", 0.3858, 0.375, 0.3045], ["As", 0.1142, 0.625, 0.3045], ["As", 0.3858, 0.875, 0.3045], ["As", 0.6142, 0.125, 0.3045], ["As", 0.8858, 0.375, 0.3045], ["As", 0.6142, 0.625, 0.3045], ["As", 0.8858, 0.875, 0.3045], ["Al", 0.0, 0.0, 0.261], ["In", 0.25, 0.25, 0.261], ["Al", 0.0, 0.5, 0.261], ["In", 0.25, 0.75, 0.261], ["Al", 0.5, 0.0, 0.261], ["In", 0.75, 0.25, 0.261], ["Al", 0.5, 0.5, 0.261], ["In", 0.75, 0.75, 0.261], ["As", 0.1142, 0.375, 0.2175], ["As", 0.3858, 0.125, 0.2175], ["As", 0.1142, 0.875, 0.2175], ["As", 0.3858, 0.625, 0.2175], ["As", 0.6142, 0.375, 0.2175], ["As", 0.8858, 0.125, 0.2175], ["As", 0.6142, 0.875, 0.2175], ["As", 0.8858, 0.625, 0.2175], ["Al", 0.0, 0.25, 0.174], ["In", 0.25, 0.0, 0.174], ["Al", 0.0, 0.75, 0.174], ["In", 0.25, 0.5, 0.174], ["Al", 0.5, 0.25, 0.174], ["In", 0.75, 0.0, 0.174], ["Al", 0.5, 0.75, 0.174], ["In", 0.75, 0.5, 0.174], ["As", 0.1142, 0.125, 0.1305], ["As", 0.3858, 0.375, 0.1305], ["As", 0.1142, 0.625, 0.1305], ["As", 0.3858, 0.875, 0.1305], ["As", 0.6142, 0.125, 0.1305], ["As", 0.8858, 0.375, 0.1305], ["As", 0.6142, 0.625, 0.1305], ["As", 0.8858, 0.875, 0.1305], ["Al", 0.0063, 0.9957, 0.0896], ["In", 0.2532, 0.2476, 0.0863], ["Al", 0.0042, 0.4991, 0.0874], ["In", 0.2577, 0.7482, 0.0816], ["Al", 0.4998, 0.9974, 0.0867], ["In", 0.7475, 0.2495, 0.087], ["Al", 0.5029, 0.502, 0.0844], ["In", 0.7541, 0.7417, 0.0854], ["As", 0.123, 0.3827, 0.0434], ["As", 0.3845, 0.1154, 0.0427], ["As", 0.1224, 0.8935, 0.0419], ["As", 0.403, 0.6264, 0.0335], ["As", 0.6165, 0.3738, 0.0414], ["As", 0.8913, 0.1182, 0.0487], ["As", 0.6222, 0.8774, 0.043], ["As", 0.8868, 0.6087, 0.0417], ["Al", 0.9962, 0.2512, 0.0068], ["In", 0.2094, 0.063, 0.993], ["Al", 0.9932, 0.7617, 0.0077], ["In", 0.2901, 0.4615, 0.9962], ["Al", 0.4946, 0.2467, 0.9999], ["In", 0.7874, 0.9726, 0.0033], ["Al", 0.5385, 0.7606, 0.9899], ["In", 0.7882, 0.4442, 0.9963], ["Mg", 0.6063, 0.7066, 0.678], ["N", 0.8175, 0.8828, 0.7574], ["O", 0.6549, 0.8575, 0.5225], ["O", 0.6349, 0.1017, 0.4608], ["O", 0.7698, 0.0993, 0.8391], ["N", 0.6288, 0.75, 0.7411], ["Si", 0.7066, 0.6123, 0.93], ["Si", 0.2162, 0.7988, 0.5423], ["Si", 0.8144, 0.2098, 0.8658], ["O", 0.3494, 0.9222, 0.8758], ["O", 0.9946, 0.9588, 0.8114], ["O", 0.7852, 0.7142, 0.6663], ["O", 0.3709, 0.6323, 0.8988], ["O", 0.7195, 0.7485, 0.8166], ["N", 0.6589, 0.6254, 0.8823], ["O", 0.8941, 0.3363, 0.7425], ["O", 0.9268, 0.8796, 0.6814], ["O", 0.0827, 0.7068, 0.9713], ["Mg", 0.7083, 0.8658, 0.5824], ["Mg", 0.3551, 0.4949, 0.8062], ["O", 0.0864, 0.4643, 0.538], ["Mg", 0.6249, 0.4115, 0.8932], ["Si", 0.8869, 0.1325, 0.544], ["Mg", 0.6202, 0.118, 0.7991], ["Mg", 0.0907, 0.5542, 0.6498], ["O", 0.2655, 0.1748, 0.6548], ["N", 0.5757, 0.1678, 0.9625], ["O", 0.1136, 0.8658, 0.5667], ["N", 0.6852, 0.5187, 0.6093], ["O", 0.3737, 0.4613, 0.4648], ["O", 0.5387, 0.3274, 0.7047], ["O", 0.246, 0.1168, 0.5275], ["O", 0.9401, 0.1811, 0.884], ["Mg", 0.0029, 0.9803, 0.5904], ["N", 0.4907, 0.474, 0.768], ["O", 0.3473, 0.823, 0.5588], ["Mg", 0.2729, 0.7269, 0.7877], ["Mg", 0.244, 0.4471, 0.5032], ["O", 0.3114, 0.3068, 0.8135], ["Si", 0.5876, 0.4304, 0.8009], ["Si", 0.7201, 0.3897, 0.587], ["Mg", 0.7448, 0.9857, 0.4913], ["Mg", 0.1812, 0.3843, 0.5855], ["O", 0.7151, 0.4755, 0.7926], ["Mg", 0.4146, 0.2502, 0.6626], ["O", 0.6419, 0.6886, 0.9632], ["O", 0.6908, 0.478, 0.9414], ["Mg", 0.3722, 0.5203, 0.6525], ["O", 0.9806, 0.4144, 0.8946], ["O", 0.5362, 0.1336, 0.6646], ["Mg", 0.8445, 0.035, 0.7885], ["O", 0.0869, 0.2801, 0.6191], ["Mg", 0.8191, 0.5993, 0.8011], ["Mg", 0.7723, 0.3123, 0.7805], ["Mg", 0.2536, 0.0041, 0.4819], ["O", 0.166, 0.1098, 0.8042], ["O", 0.2305, 0.9097, 0.6818], ["O", 0.4748, 0.567, 0.5767], ["Si", 0.69, 0.8341, 0.7762], ["Si", 0.2138, 0.503, 0.7271], ["O", 0.6504, 0.001, 0.6141], ["Mg", 0.8647, 0.8125, 0.9293], ["Mg", 0.4965, 0.9028, 0.7384], ["N", 0.8842, 0.3076, 0.9747], ["O", 0.0925, 0.192, 0.972], ["O", 0.9461, 0.5386, 0.836], ["O", 0.4347, 0.9528, 0.6324], ["N", 0.5236, 0.5551, 0.6897], ["N", 0.7063, 0.2437, 0.8973], ["Mg", 0.8376, 0.571, 0.6353], ["O", 0.1368, 0.9938, 0.8808], ["Mg", 0.2825, 0.7404, 0.6846], ["N", 0.8841, 0.9154, 0.4619], ["Si", 0.1269, 0.1765, 0.6474], ["N", 0.2385, 0.4874, 0.8532], ["O", 0.2247, 0.5038, 0.6214], ["O", 0.4502, 0.208, 0.5085], ["Mg", 0.2804, 0.0103, 0.6384], ["O", 0.7312, 0.3075, 0.6272], ["O", 0.0123, 0.7895, 0.901], ["O", 0.9788, 0.1254, 0.7639], ["O", 0.4098, 0.6579, 0.8096], ["Si", 0.6301, 0.7272, 0.5044], ["Si", 0.8919, 0.7934, 0.6451], ["N", 0.3438, 0.8011, 0.7388], ["O", 0.9628, 0.2286, 0.5212], ["Mg", 0.0698, 0.8629, 0.8519], ["O", 0.1123, 0.0443, 0.629], ["Si", 0.0747, 0.0333, 0.7804], ["O", 0.5423, 0.8081, 0.8645], ["O", 0.5993, 0.93, 0.6878], ["O", 0.7837, 0.1169, 0.6809], ["Mg", 0.9681, 0.5817, 0.8999], ["O", 0.8885, 0.1522, 0.5924], ["Mg", 0.9496, 0.4774, 0.7193], ["Mg", 0.4918, 0.6257, 0.8581], ["O", 0.1832, 0.6052, 0.6963], ["Mg", 0.4622, 0.3917, 0.5728], ["Mg", 0.0944, 0.1402, 0.8598], ["Si", 0.9637, 0.4002, 0.8473], ["O", 0.4688, 0.8517, 0.9578], ["O", 0.673, 0.6423, 0.5425], ["O", 0.8516, 0.4013, 0.5718], ["Mg", 0.1102, 0.5712, 0.8157], ["Mg", 0.7262, 0.0049, 0.8939], ["Mg", 0.9446, 0.3887, 0.524], ["Si", 0.2064, 0.3481, 0.8439], ["Mg", 0.7611, 0.1944, 0.9572], ["N", 0.9676, 0.6847, 0.5261], ["O", 0.4157, 0.9684, 0.4709], ["O", 0.5267, 0.4545, 0.8446], ["O", 0.9034, 0.4725, 0.4771], ["Mg", 0.9983, 0.8095, 0.7706], ["O", 0.605, 0.2916, 0.8039], ["O", 0.1453, 0.6276, 0.9045], ["O", 0.5962, 0.7407, 0.6078], ["Mg", 0.9236, 0.3224, 0.6202], ["O", 0.7295, 0.6928, 0.4733], ["Mg", 0.406, 0.7932, 0.9089], ["Si", 0.2519, 0.9691, 0.9057], ["N", 0.3023, 0.0659, 0.9383], ["O", 0.3772, 0.3139, 0.9791], ["Mg", 0.8074, 0.7277, 0.7242], ["N", 0.1277, 0.5772, 0.4712], ["Mg", 0.4365, 0.8049, 0.6065], ["O", 0.943, 0.4638, 0.6593], ["Mg", 0.8977, 0.1867, 0.7153], ["Mg", 0.3148, 0.2591, 0.9276], ["Mg", 0.4866, 0.9665, 0.8491], ["Si", 0.1193, 0.7481, 0.9285], ["O", 0.4534, 0.3795, 0.6307], ["N", 0.3111, 0.3489, 0.5508], ["O", 0.9122, 0.6299, 0.7517], ["O", 0.7595, 0.847, 0.8854], ["Si", 0.5541, 0.004, 0.649], ["N", 0.8739, 0.8554, 0.6015], ["O", 0.3341, 0.4401, 0.7103], ["Si", 0.2643, 0.9219, 0.7304], ["O", 0.109, 0.4152, 0.7292], ["O", 0.8906, 0.8414, 0.9842], ["Si", 0.321, 0.2342, 0.5211], ["Si", 0.0852, 0.6018, 0.5205], ["Si", 0.2621, 0.5457, 0.8985], ["O", 0.3563, 0.6921, 0.637], ["O", 0.4775, 0.2711, 0.8964], ["Mg", 0.0669, 0.9783, 0.6869], ["Mg", 0.1048, 0.1718, 0.4994], ["Mg", 0.7505, 0.1351, 0.6244], ["O", 0.9818, 0.6836, 0.6352], ["Mg", 0.9934, 0.8657, 0.5081], ["O", 0.9538, 0.0138, 0.5365], ["Si", 0.6024, 0.6152, 0.5843], ["Mg", 0.4048, 0.8302, 0.501], ["O", 0.1035, 0.0542, 0.4611], ["Si", 0.6725, 0.7589, 0.8641], ["Mg", 0.4611, 0.2679, 0.8389], ["N", 0.5002, 0.6931, 0.4883], ["O", 0.2295, 0.5567, 0.7714], ["Si", 0.4804, 0.4493, 0.7195], ["O", 0.564, 0.0521, 0.8949], ["O", 0.2004, 0.2591, 0.8814], ["O", 0.8465, 0.322, 0.8361], ["N", 0.0743, 0.3463, 0.8213], ["Mg", 0.309, 0.6125, 0.5866], ["Mg", 0.5986, 0.4259, 0.6537], ["O", 0.3511, 0.0265, 0.7424], ["O", 0.1125, 0.7418, 0.8109], ["O", 0.732, 0.1528, 0.7572], ["O", 0.6263, 0.34, 0.5561], ["Si", 0.5768, 0.1838, 0.9126], ["O", 0.2626, 0.4525, 0.9335], ["N", 0.1241, 0.9393, 0.7467], ["O", 0.463, 0.1101, 0.819], ["Mg", 0.4703, 0.0168, 0.9535], ["Mg", 0.9997, 0.2797, 0.9291], ["Mg", 0.0053, 0.7406, 0.5799], ["Mg", 0.4942, 0.6555, 0.7584], ["Mg", 0.7733, 0.9605, 0.7017], ["Mg", 0.645, 0.1897, 0.706], ["O", 0.7892, 0.0316, 0.9451], ["O", 0.2242, 0.8377, 0.9272], ["N", 0.2169, 0.8382, 0.4939], ["O", 0.0465, 0.1609, 0.6867], ["O", 0.2312, 0.2821, 0.4829], ["Mg", 0.3251, 0.1298, 0.7889], ["O", 0.6015, 0.939, 0.7891], ["Mg", 0.6096, 0.204, 0.5162], ["O", 0.756, 0.1217, 0.5281], ["Mg", 0.0465, 0.2943, 0.7649], ["Mg", 0.8348, 0.6057, 0.5038], ["N", 0.1913, 0.6577, 0.5491], ["O", 0.8425, 0.6435, 0.9298]]}, "structure_after_r2scan": {"lattice_angstrom": [[11.771, 0.0, 0.0], [0.0, 11.771, 0.0], [0.0, 0.0, 33.823]], "sites_fractional": [["Al", 0.9847, 0.9897, 0.4345], ["In", 0.3048, 0.3183, 0.428], ["Al", 0.0039, 0.5081, 0.4426], ["In", 0.1891, 0.7244, 0.4443], ["Al", 0.5044, 0.0277, 0.4408], ["In", 0.7114, 0.2146, 0.4198], ["Al", 0.4403, 0.5831, 0.4554], ["In", 0.7895, 0.7894, 0.427], ["As", 0.1107, 0.3788, 0.3944], ["As", 0.3926, 0.1412, 0.3924], ["As", 0.1046, 0.8677, 0.3912], ["As", 0.367, 0.6534, 0.3939], ["As", 0.5974, 0.3865, 0.3964], ["As", 0.8906, 0.1291, 0.39], ["As", 0.6078, 0.883, 0.395], ["As", 0.895, 0.6254, 0.3917], ["Al", 0.0056, 0.2565, 0.3473], ["In", 0.2496, 0.9994, 0.3513], ["Al", 0.0004, 0.7473, 0.3463], ["In", 0.2495, 0.5061, 0.3501], ["Al", 0.5065, 0.2567, 0.347], ["In", 0.7469, 0.9974, 0.348], ["Al", 0.5001, 0.7561, 0.3497], ["In", 0.7485, 0.4977, 0.351], ["As", 0.1142, 0.125, 0.3045], ["As", 0.3858, 0.375, 0.3045], ["As", 0.1142, 0.625, 0.3045], ["As", 0.3858, 0.875, 0.3045], ["As", 0.6142, 0.125, 0.3045], ["As", 0.8858, 0.375, 0.3045], ["As", 0.6142, 0.625, 0.3045], ["As", 0.8858, 0.875, 0.3045], ["Al", 0.0, 0.0, 0.261], ["In", 0.25, 0.25, 0.261], ["Al", 0.0, 0.5, 0.261], ["In", 0.25, 0.75, 0.261], ["Al", 0.5, 0.0, 0.261], ["In", 0.75, 0.25, 0.261], ["Al", 0.5, 0.5, 0.261], ["In", 0.75, 0.75, 0.261], ["As", 0.1142, 0.375, 0.2175], ["As", 0.3858, 0.125, 0.2175], ["As", 0.1142, 0.875, 0.2175], ["As", 0.3858, 0.625, 0.2175], ["As", 0.6142, 0.375, 0.2175], ["As", 0.8858, 0.125, 0.2175], ["As", 0.6142, 0.875, 0.2175], ["As", 0.8858, 0.625, 0.2175], ["Al", 0.0, 0.25, 0.174], ["In", 0.25, 0.0, 0.174], ["Al", 0.0, 0.75, 0.174], ["In", 0.25, 0.5, 0.174], ["Al", 0.5, 0.25, 0.174], ["In", 0.75, 0.0, 0.174], ["Al", 0.5, 0.75, 0.174], ["In", 0.75, 0.5, 0.174], ["As", 0.1142, 0.125, 0.1305], ["As", 0.3858, 0.375, 0.1305], ["As", 0.1142, 0.625, 0.1305], ["As", 0.3858, 0.875, 0.1305], ["As", 0.6142, 0.125, 0.1305], ["As", 0.8858, 0.375, 0.1305], ["As", 0.6142, 0.625, 0.1305], ["As", 0.8858, 0.875, 0.1305], ["Al", 0.0069, 0.9942, 0.0892], ["In", 0.2528, 0.2476, 0.0868], ["Al", 0.004, 0.4984, 0.0872], ["In", 0.2584, 0.7469, 0.082], ["Al", 0.5003, 0.9958, 0.0865], ["In", 0.7474, 0.2493, 0.0873], ["Al", 0.5033, 0.5008, 0.084], ["In", 0.7542, 0.7412, 0.0859], ["As", 0.1211, 0.3797, 0.043], ["As", 0.3812, 0.1126, 0.0431], ["As", 0.1221, 0.8892, 0.0415], ["As", 0.4007, 0.6238, 0.0334], ["As", 0.6148, 0.3699, 0.0409], ["As", 0.8888, 0.1158, 0.0488], ["As", 0.6199, 0.8727, 0.0426], ["As", 0.8835, 0.6059, 0.0418], ["Al", 0.9935, 0.2474, 0.0068], ["In", 0.2074, 0.0587, 0.9934], ["Al", 0.9909, 0.7574, 0.0082], ["In", 0.2873, 0.4573, 0.9963], ["Al", 0.4915, 0.2422, 0.9998], ["In", 0.7862, 0.9683, 0.0036], ["Al", 0.5359, 0.754, 0.9899], ["In", 0.7862, 0.4411, 0.996], ["Mg", 0.5982, 0.6973, 0.6784], ["N", 0.8122, 0.8723, 0.7579], ["O", 0.6464, 0.8521, 0.5234], ["O", 0.6269, 0.097, 0.4616], ["O", 0.7639, 0.0917, 0.8395], ["N", 0.6216, 0.7417, 0.7414], ["Si", 0.701, 0.6034, 0.9298], ["Si", 0.2064, 0.7933, 0.5432], ["Si", 0.809, 0.2018, 0.8664], ["O", 0.3438, 0.9143, 0.8758], ["O", 0.9888, 0.9505, 0.812], ["O", 0.777, 0.7041, 0.6666], ["O", 0.3652, 0.6249, 0.8985], ["O", 0.7144, 0.7395, 0.8169], ["N", 0.6537, 0.6172, 0.8822], ["O", 0.8855, 0.3246, 0.743], ["O", 0.9205, 0.8674, 0.6822], ["O", 0.0781, 0.6996, 0.9714], ["Mg", 0.6992, 0.8577, 0.5829], ["Mg", 0.3486, 0.4863, 0.8065], ["O", 0.0752, 0.4589, 0.5385], ["Mg", 0.6143, 0.4009, 0.8942], ["Si", 0.8777, 0.1257, 0.5447], ["Mg", 0.6129, 0.1086, 0.7996], ["Mg", 0.0813, 0.5434, 0.6499], ["O", 0.2563, 0.1648, 0.655], ["N", 0.5711, 0.1613, 0.9629], ["O", 0.1047, 0.8601, 0.568], ["N", 0.6757, 0.5105, 0.6098], ["O", 0.3677, 0.4582, 0.4645], ["O", 0.5294, 0.3173, 0.7049], ["O", 0.237, 0.1138, 0.5275], ["O", 0.9348, 0.1723, 0.8842], ["Mg", 0.9919, 0.9722, 0.591], ["N", 0.4827, 0.4635, 0.7682], ["O", 0.3378, 0.8166, 0.5598], ["Mg", 0.2662, 0.7173, 0.7875], ["Mg", 0.2364, 0.4429, 0.5024], ["O", 0.305, 0.2995, 0.8133], ["Si", 0.5793, 0.4201, 0.8012], ["Si", 0.7108, 0.3816, 0.5877], ["Mg", 0.7357, 0.9807, 0.4913], ["Mg", 0.1708, 0.3761, 0.5853], ["O", 0.7066, 0.4652, 0.7928], ["Mg", 0.4061, 0.2398, 0.6621], ["O", 0.6393, 0.6825, 0.9628], ["O", 0.6824, 0.4698, 0.9415], ["Mg", 0.3634, 0.5105, 0.6521], ["O", 0.9764, 0.4045, 0.8947], ["O", 0.5267, 0.1226, 0.6654], ["Mg", 0.8373, 0.0255, 0.7891], ["O", 0.0774, 0.2713, 0.6197], ["Mg", 0.8112, 0.5875, 0.8015], ["Mg", 0.7641, 0.3022, 0.7811], ["Mg", 0.2443, 0.9991, 0.4821], ["O", 0.1594, 0.102, 0.8043], ["O", 0.2216, 0.9006, 0.6818], ["O", 0.4653, 0.5593, 0.5776], ["Si", 0.6842, 0.8246, 0.7765], ["Si", 0.205, 0.4931, 0.7274], ["O", 0.6399, 0.9927, 0.6142], ["Mg", 0.8595, 0.8018, 0.93], ["Mg", 0.49, 0.8912, 0.7387], ["N", 0.8811, 0.3029, 0.9748], ["O", 0.0907, 0.1881, 0.9722], ["O", 0.94, 0.5292, 0.8362], ["O", 0.4247, 0.9432, 0.6328], ["N", 0.5146, 0.5458, 0.69], ["N", 0.7016, 0.2365, 0.8976], ["Mg", 0.8292, 0.5618, 0.6351], ["O", 0.1326, 0.9866, 0.881], ["Mg", 0.2723, 0.7312, 0.6848], ["N", 0.8751, 0.9119, 0.4619], ["Si", 0.1175, 0.1675, 0.6479], ["N", 0.2316, 0.4799, 0.8532], ["O", 0.2153, 0.494, 0.6216], ["O", 0.4419, 0.2041, 0.5084], ["Mg", 0.2698, 0.9998, 0.6377], ["O", 0.7201, 0.299, 0.628], ["O", 0.0074, 0.783, 0.9014], ["O", 0.9711, 0.115, 0.7641], ["O", 0.4036, 0.6492, 0.8093], ["Si", 0.6208, 0.7223, 0.505], ["Si", 0.8837, 0.7831, 0.6455], ["N", 0.3359, 0.7924, 0.7387], ["O", 0.9539, 0.2215, 0.5218], ["Mg", 0.0659, 0.8551, 0.8524], ["O", 0.1016, 0.0358, 0.6296], ["Si", 0.0681, 0.0249, 0.7807], ["O", 0.5374, 0.8002, 0.8645], ["O", 0.5908, 0.9181, 0.6873], ["O", 0.7748, 0.1059, 0.6811], ["Mg", 0.9647, 0.5704, 0.9012], ["O", 0.8789, 0.1451, 0.5932], ["Mg", 0.9397, 0.4649, 0.7194], ["Mg", 0.4861, 0.6186, 0.8579], ["O", 0.1736, 0.5951, 0.6966], ["Mg", 0.4532, 0.3843, 0.5727], ["Mg", 0.0893, 0.1327, 0.8601], ["Si", 0.9584, 0.3912, 0.8475], ["O", 0.4663, 0.8449, 0.9576], ["O", 0.6622, 0.6357, 0.543], ["O", 0.8425, 0.3923, 0.5727], ["Mg", 0.1034, 0.5634, 0.816], ["Mg", 0.722, 0.9962, 0.8947], ["Mg", 0.9341, 0.3822, 0.524], ["Si", 0.2001, 0.3404, 0.8439], ["Mg", 0.7566, 0.1896, 0.9582], ["N", 0.9588, 0.6806, 0.5253], ["O", 0.4069, 0.9646, 0.4711], ["O", 0.5181, 0.4461, 0.8446], ["O", 0.8971, 0.4662, 0.4765], ["Mg", 0.9916, 0.8067, 0.7714], ["O", 0.5969, 0.2817, 0.8044], ["O", 0.1401, 0.621, 0.9045], ["O", 0.5874, 0.7317, 0.6089], ["Mg", 0.9137, 0.3118, 0.6208], ["O", 0.7199, 0.6893, 0.4737], ["Mg", 0.4014, 0.7859, 0.9092], ["Si", 0.2475, 0.9621, 0.9061], ["N", 0.2987, 0.0589, 0.9385], ["O", 0.3743, 0.31, 0.9792], ["Mg", 0.8002, 0.7166, 0.7246], ["N", 0.1218, 0.5711, 0.4721], ["Mg", 0.4277, 0.7951, 0.6069], ["O", 0.9326, 0.4533, 0.6595], ["Mg", 0.8883, 0.1759, 0.7157], ["Mg", 0.309, 0.2535, 0.9282], ["Mg", 0.4812, 0.959, 0.8496], ["Si", 0.1145, 0.7413, 0.9287], ["O", 0.4447, 0.3698, 0.6306], ["N", 0.3016, 0.3449, 0.5506], ["O", 0.8997, 0.6119, 0.7513], ["O", 0.7546, 0.838, 0.8859], ["Si", 0.5443, 0.9937, 0.6492], ["N", 0.8644, 0.8466, 0.6023], ["O", 0.3252, 0.4309, 0.7109], ["Si", 0.2572, 0.9134, 0.7304], ["O", 0.101, 0.4044, 0.7295], ["O", 0.8883, 0.8365, 0.9842], ["Si", 0.3123, 0.2309, 0.5208], ["Si", 0.0762, 0.5963, 0.521], ["Si", 0.2563, 0.5384, 0.8983], ["O", 0.3465, 0.6829, 0.6376], ["O", 0.4742, 0.264, 0.8966], ["Mg", 0.0588, 0.969, 0.6874], ["Mg", 0.0971, 0.1699, 0.4989], ["Mg", 0.74, 0.1261, 0.6246], ["O", 0.9736, 0.6737, 0.6353], ["Mg", 0.9843, 0.8605, 0.5076], ["O", 0.9412, 0.0054, 0.5374], ["Si", 0.5932, 0.6073, 0.5848], ["Mg", 0.3957, 0.827, 0.5017], ["O", 0.0937, 0.0493, 0.4619], ["Si", 0.6674, 0.7507, 0.8644], ["Mg", 0.4533, 0.2583, 0.8393], ["N", 0.4909, 0.6902, 0.4887], ["O", 0.2223, 0.5477, 0.7714], ["Si", 0.4717, 0.4395, 0.7198], ["O", 0.5602, 0.045, 0.8949], ["O", 0.1967, 0.2512, 0.8812], ["O", 0.8412, 0.3133, 0.8364], ["N", 0.0682, 0.3376, 0.8213], ["Mg", 0.2978, 0.6039, 0.587], ["Mg", 0.589, 0.416, 0.654], ["O", 0.3432, 0.0185, 0.7423], ["O", 0.1057, 0.7343, 0.811], ["O", 0.7241, 0.1432, 0.7574], ["O", 0.6172, 0.3329, 0.5566], ["Si", 0.5731, 0.1761, 0.9131], ["O", 0.2575, 0.4456, 0.9334], ["N", 0.1172, 0.9307, 0.7471], ["O", 0.4553, 0.1011, 0.8191], ["Mg", 0.4663, 0.0102, 0.9547], ["Mg", 0.9956, 0.2707, 0.9294], ["Mg", 0.9962, 0.7336, 0.5797], ["Mg", 0.4875, 0.6448, 0.758], ["Mg", 0.765, 0.9492, 0.7019], ["Mg", 0.6363, 0.179, 0.7063], ["O", 0.7854, 0.0275, 0.9454], ["O", 0.2198, 0.8302, 0.9274], ["N", 0.2079, 0.8332, 0.4949], ["O", 0.0383, 0.1519, 0.6875], ["O", 0.225, 0.2778, 0.4821], ["Mg", 0.318, 0.1215, 0.7889], ["O", 0.5965, 0.9302, 0.7895], ["Mg", 0.601, 0.1984, 0.5162], ["O", 0.7468, 0.1167, 0.5288], ["Mg", 0.0388, 0.2835, 0.7651], ["Mg", 0.8275, 0.6004, 0.502], ["N", 0.1796, 0.6527, 0.5503], ["O", 0.8376, 0.6325, 0.93]]}, "definitions": "The barrier for holes is the channel's valence edge less the insulator's, and that for electrons is the insulator's conduction edge less the channel's. By our own rule, the glass's valence edge passes over one filled level for every 20 anions, which in oxides usually puts it 0.2 to 0.7 eV under the highest, and with nitrogen can put it further. Its conduction edge passes over up to as many empty levels that are spread over fewer than ten atoms.", "run_times": ["r²SCAN and HSE06 on the channel's crystal in our DFT code (8 atoms): 322 s on 16 vCPUs (Intel Xeon).", "melt, quench and vibrations of the glass with PET-MAD, 6 runs (131 atoms): 1,173 to 3,138 s each on 4 vCPUs (AMD EPYC, Intel Xeon).", "r²SCAN relaxation of the glass in our DFT code, 6 runs (131 atoms): 105 to 505 s each on 16 vCPUs (AMD EPYC, Intel Xeon).", "levels of the glass in our DFT code, once with HSE06 and twice with dielectric-dependent PBE0, 6 runs (131 atoms): 278 to 562 s each on 16 vCPUs (AMD EPYC, Intel Xeon).", "melt and quench of the insulator on the channel with PET-MAD, 10 runs (280 atoms): 535 to 1,618 s each on 16 vCPUs (AMD EPYC, Intel Xeon).", "r²SCAN relaxation of the stack in our DFT code, 10 runs (280 atoms): 223 to 1,150 s each on 16 vCPUs (AMD EPYC, Intel Xeon)."]}